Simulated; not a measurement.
{"series": "A molecule breaks one of a surface atom's bonds (the etchant: H₂O; the proton's relay: none; the surface: Si(100)-(2×1), with one X on each dimer atom; the site: 1; the bond: to *SiX (a dimer bond); the atom's end groups: X; the atom's bonds to the solid: 3)", "what_changes": "the halogen X", "about": "These values are gathered from the members' own records, and the series may have further members that aren't given here. A pair of members is compared in the methods that have both. The methods disagree on it if two put it in opposite orders, each by more than any stated margin, and it's otherwise too close to tell if one is within that margin. Signs are counted likewise. A percentage is null where the mean size is within the margin. Agreement between methods doesn't show that they're right.", "quantities": [{"quantity": "the barrier from the lowest earlier minimum on the surface to the saddle, in eV", "methods_and_checks": ["Plane-wave PAW DFT on slabs in VASP 6.6.1, with no zero-point terms. A learned potential proposed the structures, r²SCAN+rVV10 converged them, and any other method is a single point on those. Where 17 saddles from the same search were set against experiments, mostly for small molecules on silicon and metals, r²SCAN+rVV10's energy from the gas was off by 0.38 eV on average (70% of their mean size), and too low in 16. Against seven measured activation energies of eliminations from silanes, halodisilanes and germanes in the gas, r²SCAN+rVV10 with zero-point terms was off by 0.18 eV on average (8%), and missed our mark on the changes between like reactions (0.28 eV off, or about 100% of their mean size). On those molecules ωB97M-V (7%) and CCSD(T) (5%) met our marks. The highest step of one atom's removal didn't predict the measured activation energies of eight whole etches of Si and SiO₂, and missed our mark. Three of those, all by halogens or their atoms, had a stage for which no path to a stable product was found, and the other five were off by 0.8 eV on average (about 80%). These checks, and any counts of repeated searches, are from calculations in our DFT code, another code. The quickest 26 of 28 steps that were searched afresh in both codes had the same sort of outcome, though in one a search found only a part of the path. Their r²SCAN+rVV10 barriers and other energies differed by a mean 0.018 eV (under 2%), and by at most 0.05 eV but for two reaction energies (0.13 and 0.28 eV), whose searches probably found different products. The other 2 weren't compared. RPBE has no dispersion term, so can put a state that dispersion binds, as it does a large adsorbed molecule, far too high. The methods' agreement is therefore also counted without it. A value “on a cluster” is a hybrid's on the slab, corrected to the named method on a cluster that is cut from it, and so isn't independent of that hybrid's."], "members": [{"member": "F", "r²SCAN+rVV10": 1.22, "HSE06-D3(BJ)": 1.2, "rev-vdW-DF2": 1.15, "RPBE": 1.23, "ωB97M-V on a cluster": 1.22}, {"member": "Cl", "r²SCAN+rVV10": 1.56, "HSE06-D3(BJ)": 1.56, "rev-vdW-DF2": 1.49, "RPBE": 1.67, "ωB97M-V on a cluster": 1.6}, {"member": "Br", "r²SCAN+rVV10": 1.85, "HSE06-D3(BJ)": 1.87, "rev-vdW-DF2": 1.76, "RPBE": 1.94, "ωB97M-V on a cluster": 1.92}, {"member": "I", "note": "Its own record lists a doubt. Its layer is crowded, and the value includes that strain or its relief.", "r²SCAN+rVV10": 2.34, "HSE06-D3(BJ)": 2.38, "rev-vdW-DF2": 2.17, "RPBE": 2.79, "ωB97M-V on a cluster": 2.42}], "agreement": {"margin": 0.03, "all methods but RPBE and ωB97M-V on a cluster": {"on_each_member's_sign": {"agree": 4, "disagree": 0}, "on_each_pair's_order": {"agree": 6, "disagree": 0}}, "all methods": {"on_each_member's_sign": {"agree": 4, "disagree": 0}, "on_each_pair's_order": {"agree": 6, "disagree": 0}}, "HSE06-D3(BJ) against r²SCAN+rVV10": {"on_each_member's_sign": {"agree": 4, "disagree": 0}, "on_each_pair's_order": {"agree": 6, "disagree": 0}, "mean_difference": 0.01, "mean_absolute_difference_as_percent_of_the_mean_size": 1.1, "mean_absolute_difference_in_changes_between_members_as_percent_of_their_mean_size": 5.5}, "rev-vdW-DF2 against r²SCAN+rVV10": {"on_each_member's_sign": {"agree": 4, "disagree": 0}, "on_each_pair's_order": {"agree": 6, "disagree": 0}, "mean_difference": -0.1, "mean_absolute_difference_as_percent_of_the_mean_size": 5.7, "mean_absolute_difference_in_changes_between_members_as_percent_of_their_mean_size": 8.8}, "RPBE against r²SCAN+rVV10": {"on_each_member's_sign": {"agree": 4, "disagree": 0}, "on_each_pair's_order": {"agree": 6, "disagree": 0}, "mean_difference": 0.165, "mean_absolute_difference_as_percent_of_the_mean_size": 9.5, "mean_absolute_difference_in_changes_between_members_as_percent_of_their_mean_size": 36.7}, "ωB97M-V on a cluster against r²SCAN+rVV10": {"on_each_member's_sign": {"agree": 4, "disagree": 0}, "on_each_pair's_order": {"agree": 6, "disagree": 0}, "mean_difference": 0.0475, "mean_absolute_difference_as_percent_of_the_mean_size": 2.7, "mean_absolute_difference_in_changes_between_members_as_percent_of_their_mean_size": 7.4}}}, {"quantity": "the largest rise on the whole way from the reactants to the products, any desorption included, in eV", "methods_and_checks": ["Plane-wave PAW DFT on slabs in VASP 6.6.1, with no zero-point terms. A learned potential proposed the structures, r²SCAN+rVV10 converged them, and any other method is a single point on those. Where 17 saddles from the same search were set against experiments, mostly for small molecules on silicon and metals, r²SCAN+rVV10's energy from the gas was off by 0.38 eV on average (70% of their mean size), and too low in 16. Against seven measured activation energies of eliminations from silanes, halodisilanes and germanes in the gas, r²SCAN+rVV10 with zero-point terms was off by 0.18 eV on average (8%), and missed our mark on the changes between like reactions (0.28 eV off, or about 100% of their mean size). On those molecules ωB97M-V (7%) and CCSD(T) (5%) met our marks. The highest step of one atom's removal didn't predict the measured activation energies of eight whole etches of Si and SiO₂, and missed our mark. Three of those, all by halogens or their atoms, had a stage for which no path to a stable product was found, and the other five were off by 0.8 eV on average (about 80%). These checks, and any counts of repeated searches, are from calculations in our DFT code, another code. The quickest 26 of 28 steps that were searched afresh in both codes had the same sort of outcome, though in one a search found only a part of the path. Their r²SCAN+rVV10 barriers and other energies differed by a mean 0.018 eV (under 2%), and by at most 0.05 eV but for two reaction energies (0.13 and 0.28 eV), whose searches probably found different products. The other 2 weren't compared. RPBE has no dispersion term, so can put a state that dispersion binds, as it does a large adsorbed molecule, far too high. The methods' agreement is therefore also counted without it. A value “on a cluster” is a hybrid's on the slab, corrected to the named method on a cluster that is cut from it, and so isn't independent of that hybrid's."], "members": [{"member": "F", "r²SCAN+rVV10": 1.22, "HSE06-D3(BJ)": 1.2, "rev-vdW-DF2": 1.15, "RPBE": 1.23, "ωB97M-V on a cluster": 1.22}, {"member": "Cl", "r²SCAN+rVV10": 1.56, "HSE06-D3(BJ)": 1.56, "rev-vdW-DF2": 1.49, "RPBE": 1.97, "ωB97M-V on a cluster": 1.6}, {"member": "Br", "r²SCAN+rVV10": 1.85, "HSE06-D3(BJ)": 1.87, "rev-vdW-DF2": 1.76, "RPBE": 2.35, "ωB97M-V on a cluster": 1.92}, {"member": "I", "note": "Its own record lists a doubt. Its layer is crowded, and the value includes that strain or its relief.", "r²SCAN+rVV10": 2.34, "HSE06-D3(BJ)": 2.38, "rev-vdW-DF2": 2.17, "RPBE": 2.79, "ωB97M-V on a cluster": 2.42}], "agreement": {"margin": 0.03, "all methods but RPBE and ωB97M-V on a cluster": {"on_each_member's_sign": {"agree": 4, "disagree": 0}, "on_each_pair's_order": {"agree": 6, "disagree": 0}}, "all methods": {"on_each_member's_sign": {"agree": 4, "disagree": 0}, "on_each_pair's_order": {"agree": 6, "disagree": 0}}, "HSE06-D3(BJ) against r²SCAN+rVV10": {"on_each_member's_sign": {"agree": 4, "disagree": 0}, "on_each_pair's_order": {"agree": 6, "disagree": 0}, "mean_difference": 0.01, "mean_absolute_difference_as_percent_of_the_mean_size": 1.1, "mean_absolute_difference_in_changes_between_members_as_percent_of_their_mean_size": 5.5}, "rev-vdW-DF2 against r²SCAN+rVV10": {"on_each_member's_sign": {"agree": 4, "disagree": 0}, "on_each_pair's_order": {"agree": 6, "disagree": 0}, "mean_difference": -0.1, "mean_absolute_difference_as_percent_of_the_mean_size": 5.7, "mean_absolute_difference_in_changes_between_members_as_percent_of_their_mean_size": 8.8}, "RPBE against r²SCAN+rVV10": {"on_each_member's_sign": {"agree": 4, "disagree": 0}, "on_each_pair's_order": {"agree": 6, "disagree": 0}, "mean_difference": 0.343, "mean_absolute_difference_as_percent_of_the_mean_size": 19.7, "mean_absolute_difference_in_changes_between_members_as_percent_of_their_mean_size": 41.4}, "ωB97M-V on a cluster against r²SCAN+rVV10": {"on_each_member's_sign": {"agree": 4, "disagree": 0}, "on_each_pair's_order": {"agree": 6, "disagree": 0}, "mean_difference": 0.0475, "mean_absolute_difference_as_percent_of_the_mean_size": 2.7, "mean_absolute_difference_in_changes_between_members_as_percent_of_their_mean_size": 7.4}}}, {"quantity": "the saddle's energy from the gas, in eV", "methods_and_checks": ["Plane-wave PAW DFT on slabs in VASP 6.6.1, with no zero-point terms. A learned potential proposed the structures, r²SCAN+rVV10 converged them, and any other method is a single point on those. Where 17 saddles from the same search were set against experiments, mostly for small molecules on silicon and metals, r²SCAN+rVV10's energy from the gas was off by 0.38 eV on average (70% of their mean size), and too low in 16. Against seven measured activation energies of eliminations from silanes, halodisilanes and germanes in the gas, r²SCAN+rVV10 with zero-point terms was off by 0.18 eV on average (8%), and missed our mark on the changes between like reactions (0.28 eV off, or about 100% of their mean size). On those molecules ωB97M-V (7%) and CCSD(T) (5%) met our marks. The highest step of one atom's removal didn't predict the measured activation energies of eight whole etches of Si and SiO₂, and missed our mark. Three of those, all by halogens or their atoms, had a stage for which no path to a stable product was found, and the other five were off by 0.8 eV on average (about 80%). These checks, and any counts of repeated searches, are from calculations in our DFT code, another code. The quickest 26 of 28 steps that were searched afresh in both codes had the same sort of outcome, though in one a search found only a part of the path. Their r²SCAN+rVV10 barriers and other energies differed by a mean 0.018 eV (under 2%), and by at most 0.05 eV but for two reaction energies (0.13 and 0.28 eV), whose searches probably found different products. The other 2 weren't compared. RPBE has no dispersion term, so can put a state that dispersion binds, as it does a large adsorbed molecule, far too high. The methods' agreement is therefore also counted without it. A value “on a cluster” is a hybrid's on the slab, corrected to the named method on a cluster that is cut from it, and so isn't independent of that hybrid's."], "members": [{"member": "F", "r²SCAN+rVV10": 0.62, "HSE06-D3(BJ)": 0.68, "rev-vdW-DF2": 0.6, "RPBE": 1.16, "ωB97M-V on a cluster": 0.68}, {"member": "Cl", "r²SCAN+rVV10": 1.17, "HSE06-D3(BJ)": 1.26, "rev-vdW-DF2": 1.14, "RPBE": 1.97, "ωB97M-V on a cluster": 1.28}, {"member": "Br", "r²SCAN+rVV10": 1.54, "HSE06-D3(BJ)": 1.63, "rev-vdW-DF2": 1.49, "RPBE": 2.35, "ωB97M-V on a cluster": 1.66}, {"member": "I", "note": "Its own record lists a doubt. Its layer is crowded, and the value includes that strain or its relief.", "r²SCAN+rVV10": 2.15, "HSE06-D3(BJ)": 2.19, "rev-vdW-DF2": 2.01, "RPBE": 2.81, "ωB97M-V on a cluster": 2.25}], "agreement": {"margin": 0.03, "all methods but RPBE and ωB97M-V on a cluster": {"on_each_member's_sign": {"agree": 4, "disagree": 0}, "on_each_pair's_order": {"agree": 6, "disagree": 0}}, "all methods": {"on_each_member's_sign": {"agree": 4, "disagree": 0}, "on_each_pair's_order": {"agree": 6, "disagree": 0}}, "HSE06-D3(BJ) against r²SCAN+rVV10": {"on_each_member's_sign": {"agree": 4, "disagree": 0}, "on_each_pair's_order": {"agree": 6, "disagree": 0}, "mean_difference": 0.07, "mean_absolute_difference_as_percent_of_the_mean_size": 5.1, "mean_absolute_difference_in_changes_between_members_as_percent_of_their_mean_size": 3.6}, "rev-vdW-DF2 against r²SCAN+rVV10": {"on_each_member's_sign": {"agree": 4, "disagree": 0}, "on_each_pair's_order": {"agree": 6, "disagree": 0}, "mean_difference": -0.06, "mean_absolute_difference_as_percent_of_the_mean_size": 4.4, "mean_absolute_difference_in_changes_between_members_as_percent_of_their_mean_size": 7.7}, "RPBE against r²SCAN+rVV10": {"on_each_member's_sign": {"agree": 4, "disagree": 0}, "on_each_pair's_order": {"agree": 6, "disagree": 0}, "mean_difference": 0.703, "mean_absolute_difference_as_percent_of_the_mean_size": 51.3, "mean_absolute_difference_in_changes_between_members_as_percent_of_their_mean_size": 19.2}, "ωB97M-V on a cluster against r²SCAN+rVV10": {"on_each_member's_sign": {"agree": 4, "disagree": 0}, "on_each_pair's_order": {"agree": 6, "disagree": 0}, "mean_difference": 0.0975, "mean_absolute_difference_as_percent_of_the_mean_size": 7.1, "mean_absolute_difference_in_changes_between_members_as_percent_of_their_mean_size": 3.8}}}, {"quantity": "the adsorption energy, in eV", "methods_and_checks": ["Plane-wave PAW DFT on slabs in VASP 6.6.1, with no zero-point terms. A learned potential proposed the structures, r²SCAN+rVV10 converged them, and any other method is a single point on those. Where 17 saddles from the same search were set against experiments, mostly for small molecules on silicon and metals, r²SCAN+rVV10's energy from the gas was off by 0.38 eV on average (70% of their mean size), and too low in 16. Against seven measured activation energies of eliminations from silanes, halodisilanes and germanes in the gas, r²SCAN+rVV10 with zero-point terms was off by 0.18 eV on average (8%), and missed our mark on the changes between like reactions (0.28 eV off, or about 100% of their mean size). On those molecules ωB97M-V (7%) and CCSD(T) (5%) met our marks. The highest step of one atom's removal didn't predict the measured activation energies of eight whole etches of Si and SiO₂, and missed our mark. Three of those, all by halogens or their atoms, had a stage for which no path to a stable product was found, and the other five were off by 0.8 eV on average (about 80%). These checks, and any counts of repeated searches, are from calculations in our DFT code, another code. The quickest 26 of 28 steps that were searched afresh in both codes had the same sort of outcome, though in one a search found only a part of the path. Their r²SCAN+rVV10 barriers and other energies differed by a mean 0.018 eV (under 2%), and by at most 0.05 eV but for two reaction energies (0.13 and 0.28 eV), whose searches probably found different products. The other 2 weren't compared. RPBE has no dispersion term, so can put a state that dispersion binds, as it does a large adsorbed molecule, far too high. The methods' agreement is therefore also counted without it. A value “on a cluster” is a hybrid's on the slab, corrected to the named method on a cluster that is cut from it, and so isn't independent of that hybrid's."], "members": [{"member": "F", "r²SCAN+rVV10": -0.61, "HSE06-D3(BJ)": -0.52, "rev-vdW-DF2": -0.55, "RPBE": -0.07, "ωB97M-V on a cluster": -0.55}, {"member": "Cl", "r²SCAN+rVV10": -0.39, "HSE06-D3(BJ)": -0.31, "rev-vdW-DF2": -0.34, "RPBE": 0.3, "ωB97M-V on a cluster": -0.33}, {"member": "Br", "r²SCAN+rVV10": -0.31, "HSE06-D3(BJ)": -0.24, "rev-vdW-DF2": -0.27, "RPBE": 0.41, "ωB97M-V on a cluster": -0.26}, {"member": "I", "note": "Its own record lists a doubt. Its layer is crowded, and the value includes that strain or its relief.", "r²SCAN+rVV10": -0.2, "HSE06-D3(BJ)": -0.19, "rev-vdW-DF2": -0.16, "RPBE": 0.02, "ωB97M-V on a cluster": -0.17}], "agreement": {"margin": 0.03, "all methods but RPBE and ωB97M-V on a cluster": {"on_each_member's_sign": {"agree": 4, "disagree": 0}, "on_each_pair's_order": {"agree": 6, "disagree": 0}}, "all methods": {"on_each_member's_sign": {"agree": 1, "disagree": 2, "too_close_to_tell": 1}, "on_each_pair's_order": {"agree": 4, "disagree": 2}}, "HSE06-D3(BJ) against r²SCAN+rVV10": {"on_each_member's_sign": {"agree": 4, "disagree": 0}, "on_each_pair's_order": {"agree": 6, "disagree": 0}, "mean_difference": 0.0625, "mean_absolute_difference_as_percent_of_the_mean_size": 16.6, "mean_absolute_difference_in_changes_between_members_as_percent_of_their_mean_size": 19.1}, "rev-vdW-DF2 against r²SCAN+rVV10": {"on_each_member's_sign": {"agree": 4, "disagree": 0}, "on_each_pair's_order": {"agree": 6, "disagree": 0}, "mean_difference": 0.0475, "mean_absolute_difference_as_percent_of_the_mean_size": 12.6, "mean_absolute_difference_in_changes_between_members_as_percent_of_their_mean_size": 5.3}, "RPBE against r²SCAN+rVV10": {"on_each_member's_sign": {"agree": 1, "disagree": 2, "too_close_to_tell": 1}, "on_each_pair's_order": {"agree": 4, "disagree": 2}, "mean_difference": 0.542, "mean_absolute_difference_as_percent_of_the_mean_size": 143.7, "mean_absolute_difference_in_changes_between_members_as_percent_of_their_mean_size": 126.0}, "ωB97M-V on a cluster against r²SCAN+rVV10": {"on_each_member's_sign": {"agree": 4, "disagree": 0}, "on_each_pair's_order": {"agree": 6, "disagree": 0}, "mean_difference": 0.05, "mean_absolute_difference_as_percent_of_the_mean_size": 13.2, "mean_absolute_difference_in_changes_between_members_as_percent_of_their_mean_size": 7.6}}}, {"quantity": "the reaction energy, in eV", "methods_and_checks": ["Plane-wave PAW DFT on slabs in VASP 6.6.1, with no zero-point terms. A learned potential proposed the structures, r²SCAN+rVV10 converged them, and any other method is a single point on those. Where 17 saddles from the same search were set against experiments, mostly for small molecules on silicon and metals, r²SCAN+rVV10's energy from the gas was off by 0.38 eV on average (70% of their mean size), and too low in 16. Against seven measured activation energies of eliminations from silanes, halodisilanes and germanes in the gas, r²SCAN+rVV10 with zero-point terms was off by 0.18 eV on average (8%), and missed our mark on the changes between like reactions (0.28 eV off, or about 100% of their mean size). On those molecules ωB97M-V (7%) and CCSD(T) (5%) met our marks. The highest step of one atom's removal didn't predict the measured activation energies of eight whole etches of Si and SiO₂, and missed our mark. Three of those, all by halogens or their atoms, had a stage for which no path to a stable product was found, and the other five were off by 0.8 eV on average (about 80%). These checks, and any counts of repeated searches, are from calculations in our DFT code, another code. The quickest 26 of 28 steps that were searched afresh in both codes had the same sort of outcome, though in one a search found only a part of the path. Their r²SCAN+rVV10 barriers and other energies differed by a mean 0.018 eV (under 2%), and by at most 0.05 eV but for two reaction energies (0.13 and 0.28 eV), whose searches probably found different products. The other 2 weren't compared. RPBE has no dispersion term, so can put a state that dispersion binds, as it does a large adsorbed molecule, far too high. The methods' agreement is therefore also counted without it. A value “on a cluster” is a hybrid's on the slab, corrected to the named method on a cluster that is cut from it, and so isn't independent of that hybrid's."], "members": [{"member": "F", "r²SCAN+rVV10": -1.37, "HSE06-D3(BJ)": -1.14, "rev-vdW-DF2": -1.16, "RPBE": -0.52, "ωB97M-V on a cluster": -1.34}, {"member": "Cl", "note": "It's to the lowest product found. The path's own is -0.28 eV in r²SCAN+rVV10. ", "r²SCAN+rVV10": -0.77, "HSE06-D3(BJ)": -0.61, "rev-vdW-DF2": -0.63, "RPBE": 0.14}, {"member": "Br", "note": "It's to the lowest product found. The path's own is +0.13 eV in r²SCAN+rVV10. ", "r²SCAN+rVV10": -0.55, "HSE06-D3(BJ)": -0.42, "rev-vdW-DF2": -0.45, "RPBE": 0.3}, {"member": "I", "note": "Its own record lists a doubt. Its layer is crowded, and the value includes that strain or its relief. It's to the lowest product found. The path's own is +0.66 eV in r²SCAN+rVV10. ", "r²SCAN+rVV10": -0.15, "HSE06-D3(BJ)": -0.06, "rev-vdW-DF2": -0.08, "RPBE": 0.63}], "agreement": {"margin": 0.03, "all methods but RPBE and ωB97M-V on a cluster": {"on_each_member's_sign": {"agree": 4, "disagree": 0}, "on_each_pair's_order": {"agree": 6, "disagree": 0}}, "all methods": {"on_each_member's_sign": {"agree": 1, "disagree": 3}, "on_each_pair's_order": {"agree": 6, "disagree": 0}}, "HSE06-D3(BJ) against r²SCAN+rVV10": {"on_each_member's_sign": {"agree": 4, "disagree": 0}, "on_each_pair's_order": {"agree": 6, "disagree": 0}, "mean_difference": 0.153, "mean_absolute_difference_as_percent_of_the_mean_size": 21.5, "mean_absolute_difference_in_changes_between_members_as_percent_of_their_mean_size": 11.6}, "rev-vdW-DF2 against r²SCAN+rVV10": {"on_each_member's_sign": {"agree": 4, "disagree": 0}, "on_each_pair's_order": {"agree": 6, "disagree": 0}, "mean_difference": 0.13, "mean_absolute_difference_as_percent_of_the_mean_size": 18.3, "mean_absolute_difference_in_changes_between_members_as_percent_of_their_mean_size": 11.9}, "RPBE against r²SCAN+rVV10": {"on_each_member's_sign": {"agree": 1, "disagree": 3}, "on_each_pair's_order": {"agree": 6, "disagree": 0}, "mean_difference": 0.848, "mean_absolute_difference_as_percent_of_the_mean_size": 119.4, "mean_absolute_difference_in_changes_between_members_as_percent_of_their_mean_size": 10.1}}}]}